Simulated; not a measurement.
{"formula": "Sr6YFe(BO3)6", "space_group": "R-3", "property": "vacancy", "of": {"defect": "B vacancy", "charge": 0}, "method": {"name": "r²SCAN+U (U = 2.5 eV on Fe) supercell, relaxed in a fixed cell", "program": "dft", "known_error": ""}, "notes": ["It is in a ferromagnetic supercell of 128 atoms that repeats every 12.2 Å.", "In the compound the chemical potential of B is at most its element's, and wherever it is lower, the vacancy costs less by as much.", "Only the neutral defect was calculated, though in a crystal with a gap a charged one may cost less.", "The remaining notes are on the crystal's structure and ground state.", "In our tests on oxides, the gap in r²SCAN with a U missed measured ones by 0.5 eV on average, and was about as often too wide as too narrow.", "r²SCAN+U can choose the wrong magnetic order, or give one to a crystal that really has none."], "caution": "The crystal's structure or ground state is in some doubt; see the notes after the results.", "values": {"formation_energy_with_its_atom_put_in_its_element_eV": 9.02, "element_as": "α-rhombohedral B (space group R-3m)", "change_of_net_moment_muB": -1.0}, "structure": {"cell": {"a": 12.202, "c": 9.182}, "sites": [["Sr", "18f", 0.043, 0.4714, 0.3062], ["Y", "3a", 0, 0, 0], ["Fe", "3b", 0, 0, 0.5], ["B", "18f", 0.0574, 0.1939, 0.2403], ["O", "18f", 0.0055, 0.263, 0.1904], ["O", "18f", 0.0341, 0.872, 0.1496], ["O", "18f", 0.0461, 0.1596, 0.386]], "relaxed_in": "r²SCAN+U (U = 2.5 eV on Fe)", "starting_structure": "a calculated one from the Materials Cloud three-dimensional crystals database, as copied in the data set Massive Atomic Diversity"}, "ground_state": {"method": "r²SCAN+U", "program": "dft", "energy_above_hull_meV_per_atom": 0, "magnetic_order": "ferromagnetic", "kind_of_order_is_decided_in_this_method": false}, "notes_on_the_results": {"notes": ["Relaxing moves the nearest atoms: 3 O by between 0.53 Å inwards and 0.13 Å outwards. The distances that shorten by 0.4 Å or more, to under 3.6 Å, are 1 O–O from 2.39 to 1.40 Å, 1 O–Sr from 4.09 to 3.30 Å and 1 O–Sr from 4.13 to 3.51 Å.", "The crystal's gap in r²SCAN+U is 2.71 eV, and the vacancy leaves 2.0 electrons in it, about 0.5 eV above the valence band, and 1.0 empty states in it, about 1.7 eV above the valence band. Further filled levels lie up to about 0.2 eV above the valence band.", "If B's charge in the crystal is +3, as was assumed, its vacancy leaves three holes. A U can hold them on single atoms, so relaxations were started with them on chosen atoms, and with none chosen. In the lowest, no single atom with a U takes up much of them. Of the three starts, one ended in that state. The start on 1 Fe at 5.1 Å, 1 Fe at 6.9 Å and 1 Fe at 7.1 Å ended with them on no single atom with a U, 0.84 eV higher. The start with none chosen ended with them on no single atom with a U, 0.84 eV higher. No start put a lone hole on a single anion. Other placements may be lower.", "A learned potential (PET-OMat) gave DFT its first guess. It also pushed the atoms around this vacancy to look for other minima, and the lowest that it reached in that way led DFT to a higher form. Four further starting structures for DFT had a new bond between two of the vacancy's anions, or one anion moved into the empty site. One of the second kind gave the lowest form. Also relaxed: the same site from a pushed guess, 0.05 eV higher (its largest move is O's 0.66 Å, its shortest new contact is O–O at 1.39 Å and its highest filled level lies about 0.6 eV above the valence band); the same site from a starting structure with bonded anions, 0.11 eV higher (its largest move is O's 0.83 Å, its shortest new contact is O–O at 1.34 Å and its highest filled level lies about 0.4 eV above the valence band); the same site from a starting structure with bonded anions, 0.33 eV higher (its largest move is O's 0.56 Å, its shortest new contact is O–O at 1.47 Å and its highest filled level lies about 0.4 eV above the valence band); the same site from a starting structure with an anion in the empty site, 0.52 eV higher; the same site from its first guess, 1.14 eV higher.", "The remaining notes are on the crystal's structure and ground state.", "The magnetic order is undecided, since the lowest states are too close to rank with confidence. The spins lie 7.7 Å or more apart and hardly couple, so they would be paramagnetic at all but the lowest temperatures."]}, "run_times": {"this_property": ["The learned potential PET-OMat, relaxations of a supercell with a vacancy (127 atoms, 1 defect position): 1.9 min on 16 vCPUs (Intel Xeon).", "r²SCAN+U relaxation in a fixed cell, 19 runs (4 k-points, spin-polarised): from 79 s (128 atoms, 6 steps) to 8.1 min (127 atoms, 7 steps) on 16 vCPUs (Intel Xeon), summing to 83 min.", "r²SCAN+U single point (32 atoms, 16 k-points, spin-polarised): 23 s on 4 vCPUs (Intel Xeon).", "r²SCAN+U single point, 4 runs (spin-polarised): from 14 s (32 atoms, 4×4×4 k-mesh) to 5.6 min (127 atoms, 16 k-points) on 16 vCPUs (Intel Xeon), summing to 14 min.", "Together these used 26 vCPU-hours.", "Its runs, timed or not, include those on the perfect crystal, but not any shared ones behind its element's energy."]}}